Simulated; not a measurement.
{"formula": "Mg(OH)2", "space_group": "P-3m1", "property": "relaxed structure and ground state", "method": {"name": "rVV10", "program": "VASP 6.6.1", "in_general": "The crystal is relaxed with density functional theory in VASP, a plane-wave PAW code, using rVV10, a nonlocal van der Waals functional, with spin. DFT starts from a learned potential's guess (PET-MAD or PET-OMat) where that lies near the starting structure, and from the starting structure too where the guess goes far. A few collinear magnetic orders are tried wherever a moment survives, and the relaxation keeps the starting symmetry unless such an order lowers it. All this is at 0 K, for perfectly ordered crystals, without zero-point energy, spin–orbit coupling or a Hubbard U. VASP gives the energies, forces and stresses, and our own optimiser moves the atoms and the cell, with the stress corrected for the finite cutoff."}, "structure": {"cell": {"a": 3.178, "c": 4.679}, "sites": [["Mg", "1a", 0, 0, 0], ["O", "2d", "1/3", "2/3", 0.223], ["H", "2d", "1/3", "2/3", 0.4304]], "relaxed_in": "rVV10", "starting_structure": "a measured one from the Crystallography Open Database", "before_relaxation": {"space_group": "P-3m1", "cell": {"a": 3.142, "c": 4.766}, "sites": [["Mg", "1a", 0, 0, 0], ["O", "2d", "1/3", "2/3", 0.2216], ["H", "2d", "1/3", "2/3", 0.4303]]}}, "values": {"volume_Å3_per_atom": 8.19, "density_g_per_cm3": 2.37, "formation_energy_eV_per_atom": -1.856, "band_gap_eV": 4.18, "least_direct_gap_eV": 4.18, "magnetic_order": "none"}, "measured": ["Measured at an unlisted temperature: a = 3.142 Å and c = 4.766 Å (Neues Jahrbuch für Mineralogie. Monatshefte, page 137, 1967; COD 1000054). The relaxed volume is 0.4% larger. In the measured cell, the relaxed fractional coordinates put every atom within 0.01 Å of its measured place."], "notes_on_the_results": {"notes": ["Relaxed Mg(OH)₂: space group P-3m1, 5 atoms in the primitive cell, 8.19 Å³ per atom, 2.37 g/cm³", "Neighbours: Mg has 6 O at 2.11 Å [MgO₆ octahedron, angles 82 to 98°]. O has 1 H at 0.97 Å and 3 Mg at 2.11 Å. H has 1 O at 0.97 Å, and faces 3 O at 2.45 Å (O–H···O 131°). The shortest Mg–Mg distance is 3.18 Å.", "The strongest bonds, judged by their lengths, form layers, and the shortest contact between those is H–H at 1.95 Å. Between atoms other than H it is O–O at 3.18 Å.", "Formation energy: −1.856 eV per atom, from hcp Mg (space group P6_3/mmc), O₂ molecules and H₂ molecules.", "Magnetism: no moments survive from a start with parallel spins.", "Band gap (rVV10): 4.18 eV, direct, at Γ."]}, "run_times": {"this_calculation": ["VASP, rVV10 single point (5 atoms, 144 k-points, spin-polarised, light settings): 13 s on 16 vCPUs (AMD EPYC).", "The learned potential PET-OMat, finite-difference Hessian to precondition DFT's relaxation, 2 runs (5 atoms): 8 to 9 s each on 4 vCPUs (AMD EPYC).", "VASP, rVV10 relaxation, 2 runs (5 atoms): 24 s (144 k-points, 4 steps) and 34 s (576 k-points, 3 steps) on 16 vCPUs (AMD EPYC).", "VASP, rVV10 single point with band energies (5 atoms, 240 k-points, bands at 196 k-points): 22 s on 16 vCPUs (AMD EPYC).", "Together these used 26 vCPU-minutes."]}}